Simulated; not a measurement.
{"formula": "PbS", "space_group": "Fm-3m", "property": "relaxed structure and ground state", "method": {"name": "rev-vdW-DF2", "program": "VASP 6.6.1", "in_general": "The crystal is relaxed with density functional theory in VASP, a plane-wave PAW code, using rev-vdW-DF2, a nonlocal van der Waals functional, with spin. DFT starts from a learned potential's guess (PET-MAD or PET-OMat) where that lies near the starting structure, and from the starting structure too where the guess goes far. A few collinear magnetic orders are tried wherever a moment survives, and the relaxation keeps the starting symmetry unless such an order lowers it. All this is at 0 K, for perfectly ordered crystals, without zero-point energy, spin–orbit coupling or a Hubbard U. VASP gives the energies, forces and stresses, and our own optimiser moves the atoms and the cell, with the stress corrected for the finite cutoff.", "caveats": ["Spin–orbit coupling, which is left out, may narrow or close this gap. In our tests on 186 insulators with lead, pooled over methods from PBE and r²SCAN to hybrids and G₀W₀, it took 0.3 eV off the gap in the median, and up to 1.4."]}, "values": {"volume_Å3_per_atom": 26.53, "density_g_per_cm3": 7.49, "formation_energy_eV_per_atom": -0.602, "band_gap_eV": 0.4, "least_direct_gap_eV": 0.4, "magnetic_order": "none"}, "structure": {"cell": {"a": 5.965}, "sites": [["Pb", "4a", 0, 0, 0], ["S", "4b", 0.5, 0.5, 0.5]], "relaxed_in": "rev-vdW-DF2", "starting_structure": "a measured one from the Crystallography Open Database", "before_relaxation": {"space_group": "Fm-3m", "cell": {"a": 5.93}, "sites": [["Pb", "4a", 0, 0, 0], ["S", "4b", 0.5, 0.5, 0.5]]}}, "measured": ["Measured at 250 K: a = 5.930 Å (Noda et al., Acta Crystallographica C, 1987; COD 9013402). The relaxed volume is 1.8% larger."], "notes_on_the_results": {"notes": ["Relaxed PbS: space group Fm-3m, 2 atoms in the primitive cell, 26.53 Å³ per atom, 7.49 g/cm³", "Neighbours: Pb has 6 S at 2.98 Å [PbS₆ octahedron]. S has 6 Pb at 2.98 Å.", "Formation energy: −0.602 eV per atom, from fcc Pb (space group Fm-3m) and orthorhombic S₈ (space group Fddd).", "Magnetism: no moments survive from a start with parallel spins.", "Band gap (rev-vdW-DF2): 0.40 eV, direct, at L. Spin–orbit coupling, which is left out, may narrow or close this gap. In our tests on 186 insulators with lead, pooled over methods from PBE and r²SCAN to hybrids and G₀W₀, it took 0.3 eV off the gap in the median, and up to 1.4."]}, "run_times": {"this_calculation": ["VASP, rev-vdW-DF2 single point (2 atoms, 5×5×5 k-mesh, spin-polarised, light settings): 17 s on 16 vCPUs (AMD EPYC).", "The learned potential PET-OMat, finite-difference Hessian to precondition DFT's relaxation, 2 runs (2 atoms): 8 to 9 s each on 4 vCPUs (AMD EPYC).", "VASP, rev-vdW-DF2 relaxation, 2 runs (2 atoms, 3 steps): 21 s (5×5×5 k-mesh) and 33 s (7×7×7 k-mesh) on 16 vCPUs.", "VASP, rev-vdW-DF2 single point with band energies (2 atoms, 7×7×7 k-mesh, bands at 109 k-points): 29 s on 16 vCPUs (AMD EPYC).", "Together these used 28 vCPU-minutes."]}}